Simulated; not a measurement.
{"formula": "ZnTe0.111S0.889", "space_group": "F-43m", "property": "random alloy", "of": {"alloy": "ZnTe1-xSx", "x": 0.889}, "method": {"name": "r²SCAN+rVV10 on a special quasirandom cell of 90 atoms, at 0 K and without the entropy of mixing; the gap is HSE06's without spin–orbit coupling, self-consistent on one k-point, plus what a dense mesh adds in the end members, and with degenerate band edges averaged", "program": "The DFT code, and icet 4.0 for the arrangement", "known_error": "In our tests on 14 alloys of tetrahedral semiconductors, the gap (with spin–orbit coupling, where that was calculated) was on average 0.2 eV narrower than the measured one (mostly at low temperature)."}, "notes": ["The distances are means over each shared site's 4 nearest atoms.", "The formation energy is relative to hcp Zn, orthorhombic S₈ and trigonal Te.", "Our list of phases has no other structure of this formula, so none was compared."], "caution": "Some of these results are doubtful; see the notes after them.", "values": {"band_gap_eV": 2.76, "band_gap_with_spin_orbit_eV": null, "gap_type": null, "bowing_at_this_x_eV": null, "end_members_gaps_in_this_structure_eV": {"ZnTe": 2.32, "ZnS": 3.43}, "mixing_energy_meV_per_atom": 22.4, "interaction_parameter_eV_per_shared_site": 0.454, "formation_energy_eV_per_atom": -0.902, "density_g_per_cm3": 4.44, "volume_Å3_per_atom": 20.19, "volume_above_vegards_law_percent": -0.1, "mean_nearest_neighbour_distances_Å": {"Zn–Te": 2.56, "Zn–S": 2.34}}, "structure": {"cell": {"a": 5.446}, "sites": [["Zn", "4a", 0, 0, 0], [{"Te": 0.111, "S": 0.889}, "4c", 0.25, 0.25, 0.25]], "relaxed_in": "r²SCAN+rVV10", "starting_structure": "one between the relaxed ZnTe and ZnS, both begun in the structure of ZnTe, which is a measured one from the Crystallography Open Database"}, "ground_state": {"method": "r²SCAN+rVV10", "program": "dft", "energy_above_hull_meV_per_atom": 22}, "notes_on_the_results": {"notes": ["The valence top has only 50% of its weight at Γ. So the gap is neither direct nor indirect, and may be that of an impurity level within ZnS's gap.", "The gap with spin–orbit coupling has no value, since the valence top's levels lie 0.28 eV apart in this cell, and the coupling moves them differently. Taken as it stands, the coupling's change of −0.11 eV would give 2.65 eV.", "The bowing has no value, since a band edge is unlike the end members'. Taken as they stand, the gaps would give 5.54 eV.", "The structure is the supercell's average, in ZnTe's symmetry, and the atoms lie up to 0.32 Å from its sites. A learned potential took the relaxation's first steps, and DFT finished it."]}, "run_times": {"this_property": ["r²SCAN+rVV10 single point, 7 runs (2 atoms): from 2 s (5×5×5 k-mesh) to 12 s (360 k-points) on 4 vCPUs, summing to 42 s.", "r²SCAN+rVV10 relaxation, 2 runs (2 atoms, 6×6×6 k-mesh, 4 steps): 6 to 7 s each on 4 vCPUs (Intel Xeon).", "r²SCAN+rVV10 relaxation (90 atoms, 2×2×2 k-mesh, 4 steps): 4.3 min on 16 vCPUs (AMD EPYC).", "r²SCAN+rVV10 single point with band energies, 6 runs (2 atoms): from 2 s (6×6×6 k-mesh, bands at 2 k-points) to 7 s (6×6×6 k-mesh, bands at 45 k-points) on 4 vCPUs, summing to 25 s.", "r²SCAN+rVV10 single point with band energies (90 atoms, 1 k-point, bands at 5 k-points): 3.2 min on 16 vCPUs (Intel Xeon).", "r²SCAN+rVV10+SOC single point with band energies, 4 runs (2 atoms): from 5 s (5×5×5 k-mesh, bands at 8 k-points) to 10 s (5×5×5 k-mesh, with a search for the band edges) on 4 vCPUs, summing to 30 s.", "r²SCAN+rVV10+SOC single point with band energies (90 atoms, 1 k-point, bands at 1 k-point): 27 min on 16 vCPUs (AMD EPYC).", "The learned potential PET-MAD, first guess at the structure, which DFT may not use (2 atoms): 8 s on 4 vCPUs (AMD EPYC).", "The learned potential PET-MAD, relaxations of the shaken end members, with the choice of their supercell (90 atoms): 42 s on 4 vCPUs (Intel Xeon).", "HSE06 single point with band energies, 4 runs (2 atoms, bands at 5 k-points): from 6 s (6×6×6 k-mesh) to 12 s (45 k-points) on 16 vCPUs, summing to 37 s.", "icet and the learned potential PET-MAD, search for a special quasirandom structure, and its relaxation to start DFT from (90 atoms): 35 s on 4 vCPUs (Intel Xeon).", "HSE06 single point with unfolded bands (90 atoms, 1 k-point, bands at 2 k-points): 8.2 min on 16 vCPUs (AMD EPYC).", "Together these used 12 vCPU-hours.", "Of these, the runs added for a random alloy's supercell used 12 vCPU-hours.", "Its runs, timed or not, include those on its pure end members."]}}